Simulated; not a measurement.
{"formula": "Sc5Ga2Sb", "space_group": "I4/mcm", "property": "magnetic ordering temperature, exchange couplings and magnons", "method": {"name": "r²SCAN linear response, with a classical Monte Carlo", "program": "The DFT code and UppASD 6.0.2"}, "notes": ["The spins are turned slightly, with all the electrons free to relax, and the energy is mapped on E = −Σ J e·e over pairs of unit vectors, so a positive J favours parallel spins.", "The Curie–Weiss temperature is much rougher than an ordering temperature, and can have the wrong sign where couplings compete.", "A coupling's neighbours are the number of such pairs that an atom of its first site has, on average.", "An element's sites are numbered as they come in the structure.", "The values leave out spin–orbit coupling."], "caution": "Some of these results are doubtful; see the notes after them.", "values": {"curie_temperature_K": 193, "mean_field_temperature_K": 215, "curie_weiss_temperature_K": 215, "model_keeps_the_order": true, "magnon_bandwidth_meV": 66, "mean_spins_with_what_they_induce_μB": {"Sc1": 2.06}, "chief_couplings": [{"pair": "Sc1–Sc1", "distance_Å": 5.19, "neighbours": 4, "J_meV": 3.88}, {"pair": "Sc1–Sc1", "distance_Å": 6.38, "neighbours": 2, "J_meV": 1.85}, {"pair": "Sc1–Sc1", "distance_Å": 7.34, "neighbours": 4, "J_meV": 2.01}, {"pair": "Sc1–Sc1", "distance_Å": 8.22, "neighbours": 8, "J_meV": 1.39}, {"pair": "Sc1–Sc1", "distance_Å": 9.72, "neighbours": 8, "J_meV": 0.5}, {"pair": "Sc1–Sc1", "distance_Å": 10.38, "neighbours": 4, "J_meV": 0.82}, {"pair": "Sc1–Sc1", "distance_Å": 11.6, "neighbours": 8, "J_meV": 0.66}]}, "structure": {"cell": {"a": 7.339, "c": 12.759}, "sites": [["Sc", "4c", 0, 0, 0], ["Sc", "16l", 0.161, 0.661, 0.1447], ["Ga", "8h", 0.368, 0.868, 0], ["Sb", "4a", 0, 0, 0.25]], "relaxed_in": "r²SCAN", "starting_structure": "a calculated one from the Alexandria database"}, "ground_state": {"method": "r²SCAN", "program": "dft", "energy_above_hull_meV_per_atom": 9, "magnetic_order": "ferromagnetic"}, "notes_on_the_results": {"notes": ["In this calculation it is a metal. The moment on Sc2 (0.36 μB) counts as induced, and not as a spin. Induced moments are by Hirshfeld's partitioning.", "All of one atom's couplings add up to: Sc1 +55.7 meV. The model fades them out between 12 and 24 Å, and each sum is of the faded ones, though the chief couplings are given whole.", "In the model this order is stable against every small turn, so no spiral, canting or other order lies lower.", "The magnons are from linear spin-wave theory without anisotropy, and the stiffness D of ħω = Dq² is 661 meV Å², the geometric mean of three principal values that run from 510 to 750. That is an exchange stiffness A of 3.2 pJ/m. But the long waves depend too much on distant couplings for that to be given as a value. The higher magnons would be broadened by the electrons' spin flips.", "The response is on a k-mesh of 245 points, with a smearing of 0.1 eV.", "A metal's distant couplings converge slowly. In our test on 142 metals of up to 16 atoms, by the force theorem, a k-mesh 1.5 times as fine, with the couplings faded out by 36 Å, changed the mean-field temperature by a median 1%. It changed those stiffnesses and magnon speeds that we would give as values by a median 3%, and one in ten by over 14%, and it reversed the order's stability against small turns in 9 of the metals.", "The remaining notes are on the crystal's structure and ground state.", "DFT often gives a metal weak moments that the real one lacks, so this one's may not be real."]}, "run_times": {"this_property": ["r²SCAN single point (16 atoms, 75 k-points, spin-polarised, light settings): 23 s on 4 vCPUs (AMD EPYC).", "r²SCAN single point with exchange couplings (16 atoms, 245 k-points, spin-polarised): 7.4 min on 16 vCPUs (Intel Xeon).", "UppASD, classical Heisenberg Monte Carlo temperature scan with the model's ground state and spin waves (2 spins and 322 couplings per cell, supercells of some thousands of spins): 3.4 min on 2 vCPUs (AMD EPYC).", "Together these used 2.1 vCPU-hours."]}}